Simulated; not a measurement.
{"formula": "MgRh", "space_group": "C2/m", "property": "plasma frequency and Fermi velocity", "method": {"name": "r²SCAN", "program": "The DFT code and BoltzTraP2 26.3.1", "known_error": "In our tests on 28 metals, its plasma frequencies missed the measured ones by 13% in the median and were mostly too high, most of all in the magnets Fe and FeSn, at 1.7 and 2.6 times the measured."}, "notes": ["BoltzTraP2 interpolated the bands from 2577 irreducible k-points. The sums over the Fermi surface are at 300 K, without spin–orbit coupling. The plasma frequency is Drude's, unscreened. All electrons are taken to have one mean free path λ, which isn't calculated. Correlations that make electrons heavier are left out."], "values": {"plasma_frequency_eV": 4.54, "rms_fermi_velocity_1e5_m_per_s": 6.05, "resistivity_times_mean_free_path_1e-16_ohm_m2": 15.5, "lowest_plasma_frequency_eV": 3.44, "highest_plasma_frequency_eV": 5.5, "resistivity_times_mean_free_path_along_best_axis_1e-16_ohm_m2": 10.4, "resistivity_times_mean_free_path_along_worst_axis_1e-16_ohm_m2": 24.7}, "structure": {"cell": {"a": 9.828, "b": 2.906, "c": 4.573, "beta": 111.07}, "sites": [["Mg", "4i", 0.1097, 0, 0.3072], ["Rh", "4i", 0.3602, 0, 0.1835]], "relaxed_in": "r²SCAN", "starting_structure": "a calculated one from the Alexandria database"}, "ground_state": {"method": "r²SCAN", "program": "dft", "energy_above_hull_meV_per_atom": 52, "magnetic_order": "none"}, "notes_on_the_results": {"notes": ["The plasma frequency is 5.50 eV along b, 4.45 at 14° from [10−1] and 3.44 at 28° from [101], with a root mean square of 4.54. On their own k-mesh, these sums have 0.33 states per eV and atom at the Fermi level.", "The resistivity times λ is 10.4 × 10⁻¹⁶ Ω m² along b, 17.6 at 6° from [10−1] and 24.7 at 27° from the normal to the ab plane, with a harmonic mean of 15.5.", "The remaining notes are on the crystal's structure and ground state.", "The crystal lies 52 meV per atom above another structure of this formula, a measured one (COD 1539836) in space group Pm-3m."]}, "run_times": {"this_property": ["r²SCAN single point with band energies, 3 runs (4 atoms, 972 k-points): from 27 s to 29 s (both of those: bands at 320 k-points) on 4 vCPUs (Intel Xeon), summing to 85 s.", "r²SCAN single point with band energies, 2 runs (4 atoms, 972 k-points): 8 s (bands at 2,577 k-points) and 13 s (bands at 914 k-points) on 16 vCPUs.", "BoltzTraP2, band interpolation and Boltzmann transport, 3 runs (4 atoms, 4 bands): from 7 s (338 irreducible k-points) to 34 s (2,577 irreducible k-points) on 4 vCPUs (Intel Xeon), summing to 50 s.", "Together these used 15 vCPU-minutes."]}}